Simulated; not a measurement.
{"formula": "MgBi2", "space_group": "C2/m", "property": "optical response and colour of a metal", "method": {"name": "r²SCAN+rVV10", "program": "dft", "known_error": "In our tests on 21 metals, its reflectance near 633 nm missed the measured one by 4 percentage points in the median, but by 19 to 28 in copper, TiN and AuAl₂, and in an earlier test by 38 in VN."}, "notes": ["The spectrum is that of independent particles, without local fields or spin–orbit coupling. The free electrons' damping isn't calculated, but taken as 0.1 eV. The transitions between bands are smeared by 0.1 eV, and their lifetimes, which would smooth peaks and dips, are left out.", "A reflectance is a flat surface's at normal incidence, and the colour is that of its mirror reflection in daylight. They and ε are means over polarisations. The film is free-standing and has that mean ε, and the sunlight is AM1.5G. The sphere is far smaller than the wavelength, and a value for a range is a mean over photon energy.", "The lowest plasmon is taken as the first energy at which ε₁ rises through zero with an ε₂ under 2, or under 5 if that zero is sharp. The strongest peak of energy loss can lie far higher. Over 8 eV ε₁ often grazes zero, so the plasmon can be many eV wide, and another zero could have counted. Its energy hasn't been tested against measurement."], "caution": "The crystal's structure or ground state is in some doubt; see the notes after the results.", "values": {"unscreened_plasma_energy_of_free_electrons_eV": 5.85, "least_unscreened_plasma_energy_over_polarisations_eV": 3.05, "polarisation_of_plasmon_and_onset": "in the direction in which the crystal conducts best", "lowest_plasmon_eV": 13.05, "interband_onset_eV": null, "reflectance_percent": {"450 nm": 69, "550 nm": 67, "633 nm": 67, "650 nm": 67}, "permittivity_at_633_nm": {"ε1": -6.5, "ε2": 28}, "interband_ε2": {"0.5 eV": 42, "0.75 eV": 41, "1 eV": 42, "1.25 eV": 32, "1.5 eV": 28, "2 eV": 27, "3 eV": 14, "5 eV": 5.7}, "plasmonic_quality_−ε1/ε2_at_633_nm": 0.24, "colour_CIELAB": {"L*": 86, "a*": 0, "b*": -1, "C*": 1}, "sunlight_absorbed_by_an_opaque_piece_percent": 32, "daylight_through_a_10_nm_film_percent": 16, "width_of_hyperbolic_range_eV": 0.0, "absorption_of_a_small_sphere_in_water_um2_per_um3": {"400 to 700 nm": 10, "700 to 1350 nm": 3.3}, "mean_interband_ε2_from_800_to_2500_nm": 37}, "structure": {"cell": {"a": 11.635, "b": 3.388, "c": 9.862, "beta": 117.92}, "sites": [["Mg", "4i", 0.2116, 0, 0.1293], ["Bi", "4i", 0.1503, 0, 0.5685], ["Bi", "4i", 0.4819, 0, 0.154]], "relaxed_in": "r²SCAN+rVV10", "starting_structure": "a calculated one from the Materials Project"}, "ground_state": {"method": "r²SCAN+rVV10", "program": "dft", "energy_above_hull_meV_per_atom": 125, "magnetic_order": "none"}, "notes_on_the_results": {"notes": ["The free electrons' plasma energy is 5.85 eV (8.2 along b, 5.1 at 5° from a and 3.0 nearly perpendicular to the ab plane). The plasmon is given for light polarised in the direction in which the crystal conducts best. With the transitions between bands, the lowest plasmon lies at 13.05 eV, where that polarisation's ε₁ rises through zero and ε₂, with the free electrons' part, is 0.54.", "For light polarised in the direction in which the crystal conducts best, the ε₂ of the transitions between bands is already over 1 at 0.3 eV, the lowest energy that is looked at, so no onset is given. A clear window, in which it stays under 1 just above the plasmon, is looked for only where the plasmon lies under 5 eV.", "At 633 nm, by axis, ε is −23 + 17i along b, −8.1 + 37i along a and 11 + 29i perpendicular to the ab plane. Depending on the polarisation, the reflectance runs from 55 to 80%, a contrast of 24 points by the unrounded values.", "The absorption of a small sphere of it in water has no strong, clear peak between 0.5 and 5 eV, but rises to 88 μm² per μm³ by 5 eV. The sphere's plasmon needs ε₁ near −3.5 and a small ε₂.", "From 0.43 eV to 2.49 eV, ε₁ is negative for one polarisation and positive for another. But to count as hyperbolic it has to be larger in size than ε₂ in both, and no such range is 0.05 eV wide. Within that stretch it comes nearest at 1.68 eV, where ε is −28 + 21i along b and 14 + 25i at 39° from c.", "The remaining notes are on the crystal's structure and ground state.", "Another structure of this formula, one from the Materials Project in space group C2/m too but with its atoms arranged differently, lies 14 meV per atom below the crystal."]}, "run_times": {"this_property": ["r²SCAN+rVV10 single point with independent-particle optics (6 atoms, 432 k-points, 48 empty bands): 5.9 min on 16 vCPUs (AMD EPYC)."]}}